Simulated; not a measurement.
{"conductor": "Cu (fcc)", "boundary": "Σ13 (510)[001] symmetric tilt boundary", "disorientation_deg": 22.6, "guest": "N", "series": ["The resistance that guests add to the Σ13 (510)[001] symmetric tilt boundary of Cu (fcc)", "The resistance that N adds to conductors' grain boundaries"], "method": "Landauer transmission at zero bias between two semi-infinite perfect crystals, from plane-wave PAW DFT in our DFT code, in r²SCAN, PBEsol and LAK (the meta-GGA of Lebeda, Aschebrock and Kümmel), all on one structure. The junction's potential comes from a slab of 139 atoms, with about 15 Å or more of each crystal, k-points that span 38 Å or more, a Gaussian smearing of 0.1 eV and no search for lower electronic states. Each crystal's potential comes from a bulk run of its own. The plane waves fade out smoothly around 510 eV in r²SCAN, 480 eV in PBEsol and 570 eV in LAK. The conductance per area, G, is averaged over the electrons' energies at 300 K, with the atoms at rest, and is summed over 533 inequivalent k-points in r²SCAN, which the program refined. With G₁ and G₂ the perfect crystals' ballistic conductances, the specific resistance is 1/G − (1/G₁ + 1/G₂)/2, a formula that takes the arriving electrons' directions to be randomised. 1 fΩ m² is 10⁻¹⁵ Ω m². Those sizes and methods are of the cell with 3.07 guests per nm². The clean boundary has the same cutoffs, in its own repeat.", "structure_found_by": "The clean boundary is flat, ordered and at 0 K. 1,031 trials on interatomic potentials, ranked by the learned potential PET-MAD, proposed its forms. r²SCAN relaxed the best in a periodic bicrystal, whose boundaries are about 12 Å apart, and this is the lowest that ended soundly, or the simplest that ties with it. It was then set between two perfect crystals at r²SCAN's lattice, which were held at the offset of that bicrystal's grains, and r²SCAN relaxed the 18 Å between them again, in a slab with about 7 Å or more of each. At 1.02 guests per nm², a learned potential proposed the guest's sites, r²SCAN relaxed 7 of them, and the lowest sound one was taken. Each denser cell starts from that site in a smaller repeat, with no new search, so it needn't be the lowest form at its coverage, and whether it would form wasn't calculated. Every cell was relaxed as a bicrystal with guests at one of its two boundaries, whose grains could part and slide, and then between perfect crystals as the clean one was. The guests are an ordered array, and not a random one. The dilute guest had no moment over 0.1 μB, so no cell has spin.", "tests": "On 15 ordered grain boundaries in 11 conductors, 25 Å of each crystal in the slab changed the resistance by at most 0.5%. Relaxing a region about 10 Å thicker around each of those boundaries changed its resistance by at most 2%. As a second code, SIESTA with TBtrans repeated 200 of our smaller ordered boundaries in PBEsol, on the same structures and by the same formula. Of those, 95 had a guest, and 183 were drawn at random. It gave no result on 2 more. Our DFT code's whole resistance differed from SIESTA's by a median 1.3%, and by at most 20%. In seven null tests, in which the guest was the host's own atom in a shaken supercell, the resistance came within 1.5% of the clean boundary's, and our margin for a real change is twice that. Without the refined run, what the guests add in the main method moved by a median 0.2% of the clean boundary's resistance, and by at most 3%, in 51 cells of 19 cases. A null test at copper's coherent twin was then 3.6% off, so without that run the margin is 7% at a boundary that reflects under a tenth.", "lab_check": "We found no usable measurement of what a known amount of an impurity adds to a boundary's resistance. On elemental metals' clean boundaries this method missed its lab check, as in earlier studies, since real polycrystals resisted up to several times as much.", "the_dilute_site": {"about": "In r²SCAN, PBEsol and RPBE, on r²SCAN's structures, scaled to each method's lattice, at a fixed length and at 0 K. A negative energy favours the boundary over the guest's lowest site in the bulk. In 20 tests, twice the area moved such an energy by about 0.04 eV on average (3 to 6% of the mean size), and by 0.2 eV at most. The lab check above isn't of these energies.", "sort": "an added atom", "distance_from_the_boundary's_plane_A": 0.23, "segregation_energy_eV": {"r²SCAN": -1.08, "PBEsol": -1.03, "RPBE": -0.84}}, "by_coverage": [{"guests_per_nm2": 1.02, "guests'_spacing_along_their_rows_and_between_those_A": [9.1, 10.8], "doubts": ["Some of these results are doubtful; see the notes after them."], "results": {"r²SCAN": {"specific_resistance_fOhm_m2": 0.266, "conductance_per_fOhm_m2": 0.8685, "perfect_crystal's_ballistic_conductance_per_fOhm_m2": 1.13, "percent_of_channels_reflected": 23.1, "program's_estimate_of_the_k_sum's_error_in_the_conductance_percent": 0.5}, "PBEsol": {"specific_resistance_fOhm_m2": 0.263, "conductance_per_fOhm_m2": 0.8727, "perfect_crystal's_ballistic_conductance_per_fOhm_m2": 1.13, "percent_of_channels_reflected": 22.9, "program's_estimate_of_the_k_sum's_error_in_the_conductance_percent": 0.5}, "LAK": {"specific_resistance_fOhm_m2": 0.27, "conductance_per_fOhm_m2": 0.8632, "perfect_crystal's_ballistic_conductance_per_fOhm_m2": 1.13, "percent_of_channels_reflected": 23.3, "program's_estimate_of_the_k_sum's_error_in_the_conductance_percent": 0.6}}, "clean_boundary's_specific_resistance_fOhm_m2": {"r²SCAN": 0.112, "PBEsol": 0.111, "LAK": 0.115}, "added_resistance_fOhm_m2": {"r²SCAN": 0.154, "PBEsol": 0.151, "LAK": 0.155}, "added_as_percent_of_the_clean": {"r²SCAN": 137, "PBEsol": 136, "LAK": 134}, "agreement": "All 3 methods with a value have it raise the resistance, by 134% to 137%.", "in_r²SCAN": {"guest's_neighbours_within_1.25_times_its_shortest_bonds_A": {"Cu": [1.92, 1.98, 1.99, 1.99, 2.03, 2.1]}, "widening_over_the_clean_boundary_A": 0.05, "grains'_slide_from_the_start_A": 0.03, "largest_change_in_a_distance_under_3.5_A_from_the_start_A": 0.06, "guest's_Bader_charge_e": -1.25}, "notes_on_the_results": {"doubts": ["In r²SCAN and PBEsol and LAK this cell or the clean one lacks the second, refined self-consistent run, so their difference is less sure."]}}, {"guests_per_nm2": 3.07, "guests'_spacing_along_their_rows_and_between_those_A": [3.6, 9.1], "doubts": ["Some of these results are doubtful; see the notes after them."], "results": {"r²SCAN": {"specific_resistance_fOhm_m2": 0.52, "conductance_per_fOhm_m2": 0.7114, "perfect_crystal's_ballistic_conductance_per_fOhm_m2": 1.13, "percent_of_channels_reflected": 37.0, "program's_estimate_of_the_k_sum's_error_in_the_conductance_percent": 0.4}, "PBEsol": {"specific_resistance_fOhm_m2": 0.51, "conductance_per_fOhm_m2": 0.7179, "perfect_crystal's_ballistic_conductance_per_fOhm_m2": 1.13, "percent_of_channels_reflected": 36.7, "program's_estimate_of_the_k_sum's_error_in_the_conductance_percent": 0.5}, "LAK": {"specific_resistance_fOhm_m2": 0.532, "conductance_per_fOhm_m2": 0.7046, "perfect_crystal's_ballistic_conductance_per_fOhm_m2": 1.13, "percent_of_channels_reflected": 37.5, "program's_estimate_of_the_k_sum's_error_in_the_conductance_percent": 0.5}}, "clean_boundary's_specific_resistance_fOhm_m2": {"r²SCAN": 0.112, "PBEsol": 0.111, "LAK": 0.115}, "added_resistance_fOhm_m2": {"r²SCAN": 0.408, "PBEsol": 0.399, "LAK": 0.416}, "added_as_percent_of_the_clean": {"r²SCAN": 364, "PBEsol": 358, "LAK": 361}, "agreement": "All 3 methods with a value have it raise the resistance, by 358% to 364%.", "in_r²SCAN": {"guest's_neighbours_within_1.25_times_its_shortest_bonds_A": {"Cu": [1.87, 1.87, 1.94, 2.03, 2.04, 2.17]}, "widening_over_the_clean_boundary_A": 0.13, "grains'_slide_from_the_start_A": 0.11, "largest_change_in_a_distance_under_3.5_A_from_the_start_A": 0.27, "guest's_Bader_charge_e": -1.26}, "notes_on_the_results": {"doubts": ["In r²SCAN and PBEsol and LAK this cell or the clean one lacks the second, refined self-consistent run, so their difference is less sure."]}}], "the_boundary": {"about": "In r²SCAN, for the clean boundary in the periodic bicrystal. A bond joins atoms within 3.05 Å. An atom is disturbed if its neighbours lie, as a root mean square, over a tenth of the shortest bond from their places in either grain.", "lattice_constants_A": [3.576, 3.576, 3.576], "energy_J_m2": 0.942, "excess_volume_A3_per_A2": 0.22, "repeat's_area_A2": 32.6, "the_boundary's_plane_is": "a mirror", "disturbed_atoms_per_nm2": 30.7, "net_bonds_missing_per_nm2": 6.1, "shortest_distances_A": {"bicrystal": {"Cu–Cu": 2.31}, "bulk": {"Cu–Cu": 2.53}}}, "structure_at_3.07_guests_per_nm2": {"guest's_place_among_the_atoms_between_counted_from_0": 28, "repeat_in_the_plane_A": [[3.5757, 0.0, 0.0], [0.0, 9.1162, 0.0]], "lower_crystal": {"fills_the_heights_below_A": 2.921, "vectors_A": [[-3.5757, 0.0, 0.0], [0.0, -9.1162, 0.0], [1.7878, -1.7531, 0.3506]], "atoms_A": [["Cu", 2.685, 5.434, 5.901]]}, "atoms_between_A": [["Cu", 2.685, 1.227, 3.097], ["Cu", 0.897, 8.588, 3.453], ["Cu", 2.685, 6.835, 3.803], ["Cu", 0.897, 5.09, 4.15], ["Cu", 2.685, 3.337, 4.492], ["Cu", 0.897, 1.577, 4.848], ["Cu", 2.685, 8.937, 5.2], ["Cu", 0.897, 7.187, 5.568], ["Cu", 2.685, 5.433, 5.916], ["Cu", 0.897, 3.686, 6.245], ["Cu", 2.685, 1.939, 6.584], ["Cu", 0.897, 0.191, 6.958], ["Cu", 2.685, 7.545, 7.315], ["Cu", 0.897, 5.77, 7.675], ["Cu", 2.685, 4.011, 8.021], ["Cu", 0.897, 2.31, 8.357], ["Cu", 2.685, 0.583, 8.691], ["Cu", 0.897, 7.902, 9.045], ["Cu", 2.685, 6.075, 9.396], ["Cu", 0.897, 4.331, 9.799], ["Cu", 2.685, 2.7, 10.22], ["Cu", 0.897, 0.997, 10.426], ["Cu", 2.685, 8.224, 10.696], ["Cu", 0.897, 6.441, 11.057], ["Cu", 2.685, 4.749, 11.945], ["Cu", 2.685, 1.194, 12.221], ["Cu", 0.897, 2.932, 12.221], ["Cu", 0.897, 8.582, 12.238], ["N", 0.897, 4.944, 12.445], ["Cu", 0.897, 6.567, 13.511], ["Cu", 2.685, 8.325, 13.817], ["Cu", 0.897, 1.042, 14.039], ["Cu", 2.685, 2.715, 14.232], ["Cu", 0.897, 4.399, 14.543], ["Cu", 2.685, 6.205, 15.154], ["Cu", 0.897, 8.018, 15.483], ["Cu", 2.685, 0.683, 15.811], ["Cu", 0.897, 2.419, 16.083], ["Cu", 2.685, 4.096, 16.399], ["Cu", 0.897, 5.841, 16.792], ["Cu", 2.685, 7.654, 17.199], ["Cu", 0.897, 0.312, 17.539], ["Cu", 2.685, 2.053, 17.89], ["Cu", 0.897, 3.779, 18.216], ["Cu", 2.685, 5.52, 18.545], ["Cu", 0.897, 7.284, 18.91], ["Cu", 2.685, 9.047, 19.29], ["Cu", 0.897, 1.688, 19.635], ["Cu", 2.685, 3.441, 19.983], ["Cu", 0.897, 5.189, 20.319], ["Cu", 2.685, 6.933, 20.67], ["Cu", 0.897, 8.69, 21.026], ["Cu", 2.685, 1.333, 21.385]], "upper_crystal": {"fills_the_heights_above_A": 21.556, "vectors_A": [[3.5757, 0.0, 0.0], [0.0, 9.1162, 0.0], [-1.7878, 1.7531, 0.3506]], "atoms_A": [["Cu", 2.685, 5.538, 18.575]]}}, "run_times": ["r²SCAN relaxation between two leads, in our DFT code (92 atoms): 11 s on one H200.", "r²SCAN relaxation of a bicrystal and its third vector, in our DFT code (205 atoms): 319 s on 32 vCPUs (Intel Xeon).", "r²SCAN relaxation of a bicrystal and its third vector, in our DFT code (204 atoms): 14 s on one H100.", "r²SCAN relaxation between two leads, in our DFT code, 2 runs (93 to 277 atoms): 229 to 1,630 s each on 32 vCPUs (Intel Xeon).", "r²SCAN transmission in our DFT code (415 atoms): 659 s on one H100.", "PBEsol transmission in our DFT code (415 atoms): 758 s on one H100.", "LAK transmission in our DFT code, 2 runs (138 to 415 atoms): 120 to 764 s each on one H100.", "r²SCAN transmission in our DFT code, 2 runs (138 to 139 atoms): 1,853 to 2,119 s each on 32 vCPUs (AMD EPYC 9755, Intel Xeon).", "PBEsol transmission in our DFT code, 2 runs (138 to 139 atoms): 1,646 to 1,892 s each on 32 vCPUs (Intel Xeon).", "r²SCAN relaxation of a bicrystal and its third vector, in our DFT code, 2 runs (68 to 69 atoms): 55 to 357 s each on 16 vCPUs (Intel Xeon, Intel Xeon 6975P-C).", "LAK transmission in our DFT code (139 atoms): 1,465 s on 32 vCPUs (AMD EPYC)."]}